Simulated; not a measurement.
{"formula": "LaCu4Ga8", "space_group": "I4/mmm", "property": "plasma frequency and Fermi velocity", "method": {"name": "r²SCAN", "program": "The DFT code and BoltzTraP2 26.3.1", "known_error": "In our tests on 28 metals, its plasma frequencies missed the measured ones by 13% in the median and were mostly too high, most of all in the magnets Fe and FeSn, at 1.7 and 2.6 times the measured."}, "notes": ["BoltzTraP2 interpolated the bands from 714 irreducible k-points. The sums over the Fermi surface are at 300 K, without spin–orbit coupling. The plasma frequency is Drude's, unscreened. All electrons are taken to have one mean free path λ, which isn't calculated. Correlations that make electrons heavier are left out."], "structure": {"cell": {"a": 8.852, "c": 5.23}, "sites": [["La", "2a", 0, 0, 0], ["Cu", "8f", 0.25, 0.25, 0.25], ["Ga", "8i", 0.3492, 0, 0], ["Ga", "8j", 0.2774, 0.5, 0]], "relaxed_in": "r²SCAN", "starting_structure": "a calculated one, made by putting other elements into a structure from the Materials Project or the Crystallography Open Database and relaxing it with the learned potential PET-OMat"}, "values": {"plasma_frequency_eV": 5.24, "rms_fermi_velocity_1e5_m_per_s": 7.58, "resistivity_times_mean_free_path_1e-16_ohm_m2": 14.4, "lowest_plasma_frequency_eV": 5.14, "highest_plasma_frequency_eV": 5.44, "resistivity_times_mean_free_path_along_best_axis_1e-16_ohm_m2": 13.2, "resistivity_times_mean_free_path_along_worst_axis_1e-16_ohm_m2": 15.1}, "ground_state": {"method": "r²SCAN", "program": "dft", "energy_above_hull_meV_per_atom": 77, "magnetic_order": "none"}, "notes_on_the_results": {"notes": ["The plasma frequency is 5.14 eV in the ab plane and 5.44 along c, with a root mean square of 5.24. On their own k-mesh, these sums have 0.29 states per eV and atom at the Fermi level.", "The resistivity times λ is 15.1 × 10⁻¹⁶ Ω m² in the ab plane and 13.2 along c, with a harmonic mean of 14.4."]}, "run_times": {"this_property": ["r²SCAN single point with band energies (13 atoms, 256 k-points, bands at 46 k-points): 22 s on 4 vCPUs (AMD EPYC).", "r²SCAN single point with band energies, 6 runs (13 atoms, 256 k-points): from 11 s (bands at 120 k-points) to 30 s (bands at 714 k-points) on 16 vCPUs (AMD EPYC), summing to 2.2 min.", "BoltzTraP2, band interpolation and Boltzmann transport, 4 runs (13 atoms, 8 bands): from 11 s (46 irreducible k-points) to 18 s (714 irreducible k-points) on 4 vCPUs (AMD EPYC), summing to 57 s.", "Together these used 41 vCPU-minutes."]}}